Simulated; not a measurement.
{"formula": "Cu5Al", "space_group": "C2/m", "property": "relaxed structure and formation energy", "method": {"name": "r²SCAN", "program": "dft", "known_error": "On alloys and other crystals with few anions or none in our tests, it missed measured formation enthalpies by 0.05 eV per atom and volumes by 1.5% on average. Its competing phases and elements may have used any of our builds. Put on one zero, their energies agreed within 0.13 meV per atom in nine of ten, but about one magnetic run in fifty ended in another state."}, "notes": ["A learned potential took the relaxation's first steps, and DFT finished it. No distortion of lower symmetry was looked for, except any that an order of spins or orbitals brings, so the crystal may be unstable against one.", "The hull is built from a list of measured and predicted phases of these elements, in the same method. Most of those were relaxed by a learned potential and then loosely by DFT, which in a few left the potential's cell as it was.", "In our tests the cohesive energies of 22 transition metals missed by 0.4 eV per atom on average, and a compound carries its elements' errors in proportion.", "The states at the Fermi level are averaged over about 0.1 eV.", "A label such as Cu1 counts that element's sites, in the structure's order.", "The formation energy is relative to fcc Cu and fcc Al."], "values": {"formation_energy_eV_per_atom": -0.128, "energy_above_hull_meV_per_atom": 8, "cohesive_energy_eV_per_atom": 3.97, "band_gap_eV": 0.0, "states_at_fermi_level_per_eV_per_atom": 0.28, "unenhanced_sommerfeld_coefficient_mJ_per_K2_per_mol_of_atoms": 0.66, "density_g_per_cm3": 8.04, "volume_Å3_per_atom": 11.87, "magnetic_order": "none", "dimensions_of_bonding": 3, "is_polar": false, "nearest_neighbours_Å": {"Cu–Cu": 2.54, "Cu–Al": 2.56}, "neighbours": {"Cu1": "10 Cu (8 at 2.55 and 2 at 2.57 Å) and 2 Al at 2.57 Å [cuboctahedron]", "Cu2": "9 Cu at 2.54 to 2.59 Å and 3 Al (1 at 2.56 and 2 at 2.57 Å) [cuboctahedron]", "Cu3": "10 Cu at 2.54 to 2.59 Å and 2 Al at 2.56 Å [cuboctahedron]", "Al": "12 Cu (6 at 2.56 and 6 at 2.57 Å) [cuboctahedron]"}, "shortest_distances_of_other_pairs_Å": {"Al–Al": 3.6}, "lowest_mixture_of_other_formulas": [{"formula": "Cu10Al3", "space_group": "P6_3/m", "share_of_atoms": 0.722, "formation_energy_eV_per_atom": -0.188, "structure_is_by_analogy": true}, {"formula": "Cu", "share_of_atoms": 0.278}], "energy_above_that_mixture_meV_per_atom": 7}, "structure": {"cell": {"a": 8.13, "b": 3.603, "c": 5.133, "beta": 108.73}, "sites": [["Cu", "2a", 0, 0, 0], ["Cu", "4i", 0.3329, 0, 0.6694], ["Cu", "4i", 0.3338, 0, 0.1646], ["Al", "2c", 0, 0, 0.5]], "relaxed_in": "r²SCAN", "before_relaxation": {"source": "a calculated one from the Alexandria database", "space_group": "C2/m", "cell": {"a": 8.246, "b": 3.691, "c": 5.149, "beta": 109.38}, "sites": [["Cu", "2a", 0, 0, 0], ["Cu", "4i", 0.3331, 0, 0.6683], ["Cu", "4i", 0.3343, 0, 0.1651], ["Al", "2c", 0, 0, 0.5]]}}, "notes_on_the_results": {"notes": ["The crystal lies 8 meV per atom above another structure of this formula, one from Alexandria in space group P-62m. That structure has a formation energy of −0.137 eV per atom and 11.8 Å³ per atom, and is listed with 6 atoms in its primitive cell. On its own mesh of k-points, that structure's gap is zero in r²SCAN.", "No lower state came from starting with parallel spins."]}, "run_times": {"relaxation_and_ground_state": ["The learned potential PET-MAD, first guess at the structure, which DFT may not use (6 atoms): 11 s on 4 vCPUs (AMD EPYC).", "r²SCAN single point, 5 runs (6 atoms): from 7 s (135 k-points, spin-polarised) to 29 s (1,200 k-points) on 4 vCPUs, summing to 83 s.", "r²SCAN relaxation, 2 runs (6 atoms): 7 s (540 k-points, 8 steps) and 11 s (1,200 k-points, 5 steps) on 16 vCPUs (AMD EPYC).", "r²SCAN single point with band energies (6 atoms, 600 k-points, bands at 860 k-points): 10 s on 16 vCPUs (AMD EPYC).", "Together these used 14 vCPU-minutes."]}}